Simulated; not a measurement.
{"material": "Cu(111) on Ti-ended Ti₃AlC₂(0001) (312 MAX structure)", "family": "metal films on conducting carbides and nitrides", "design": {"metal": "Cu(111)", "substrate": "Ti3AlC2(0001):Ti"}, "interface": "Cu(111) on Ti-ended Ti₃AlC₂(0001) (312 MAX structure)", "metal_structure": "fcc", "model": "A clean film on a clean face, at 0 K. It is strained to a common cell with at least six of its atoms to a layer, and never to a smaller one or a multiple of that, even where the two lattices match, so it usually meets the face at many different sites. The work of adhesion is the work to part them, or twice the metal's surface energy if that is less. The contact angle follows from it by the Young–Dupré equation.", "method": "r²SCAN+rVV10 with PAW at 450 eV, in the DFT code. The learned potential PET-MAD searched for the face's reconstruction and the film's placing, and DFT relaxed the lowest that it found, with the ceramic's lower half held and the film's outer layers rigid. There is no dipole correction. Each material's crystal and surface energy, and an insulator's band edges, were calculated once beforehand, and aren't among this design's timed runs.", "check_against_measurements": {"summary": "The work of adhesion was compared with published wetting, mostly read at second hand (Samsonov 1980, Xiao 1996, Nicholas 1998, Frage 2002, and others). Nearly all is of liquid drops, whose works were divided by 0.78, the median ratio of the liquids' measured tensions to the calculated surface energies. Only six pairs on these crystals were scored, too few for a verdict. Changes between Ag, Cu, Co and Ni on TiN were 0.89 J/m² off, against 1.68 for predicting none. The one change of substrate was 2.7 J/m² off, against a single doubtful angle for Co on ZrN, so the least change is supported only for a change of metal. On TiN and TiC, Ag, Cu, Co and Sn came out 0.5 to 1.2 J/m² too high. Pairs that reacted in the laboratory or were disputed were left out, though some are allowed here, such as Co on TiC. The angle was not scored, and the height is unchecked. Those six are all on the rock salt structure. Two that were found later, Cu on Mo₂C and Ag on Ti₂SnC, were missed by 0.1 and 0.2 J/m². The second was calculated to wet fully, so its value is just twice silver's surface energy. The other structures are unchecked, as are films of Sb, Bi and compounds.", "properties": {"work of adhesion": {"bar": "missed, with an error in a change of 1.30 J/m² where at most 0.45 was allowed, on 4 independent changes where 8 were needed", "least_change_taken_as_resolved": "1.5 J/m²"}}}, "warnings": ["This face's ending names its highest atoms, or an ionic crystal's highest cation, which needn't make up its whole outer plane."], "work_of_adhesion_J_per_m2": 3.71, "work_to_part_J_per_m2": 4.2, "work_to_part_before_sides_relax_J_per_m2": 4.3, "work_to_part_by_PET_MAD_J_per_m2": 3.77, "given_back_as_sides_relax_J_per_m2": {"film": 0.08, "ceramic": 0.02}, "contact_angle_degrees": 0, "metal_surface_energy_J_per_m2": 1.85, "ceramic_surface_energy_mean_of_both_faces_J_per_m2": 2.29, "first_layer_above_highest_ceramic_atom_angstrom": 2.3, "first_layer_to_nearest_ceramic_atom": {"Cu–Ti": {"least_angstrom": 2.48, "mean_angstrom": 2.62, "film_atoms": 12, "film_atoms_near_the_least": 12, "near_means_within_angstrom": 0.35}, "Cu–C": {"least_angstrom": 3.37, "mean_angstrom": 3.55, "film_atoms": 12, "film_atoms_near_the_least": 11, "near_means_within_angstrom": 0.35}, "Cu–Al": {"least_angstrom": 9.23, "mean_angstrom": 9.39, "film_atoms": 12, "film_atoms_near_the_least": 11, "near_means_within_angstrom": 0.35}}, "in_the_top_angstrom_of_a_cell_of_the_bare_face": "1 Ti", "area_angstrom2": 65.0, "film_principal_strains": [0.0538, -0.0633], "angle_as_laid_between_film_shortest_in_plane_bond_and_face_shortest_repeat_degrees": 27.0, "k_mesh": [5, 2, 1], "crystals": ["Ti₃AlC₂ is indexed in P63/mmc, with a = 3.064 Å, c = 18.600 Å, as DFT relaxed it. It started from the Materials Project's entry mp-3747, which PET-MAD relaxed first."], "structure_relaxed_by_PET_MAD": {"cell_angstrom": [[4.596, -2.653, 0.0], [6.128, 10.614, 0.0], [0.0, 0.0, 35.846]], "elements": ["Ti", "Ti", "Ti", "Ti", "Ti", "Ti", "Ti", "Ti", "C", "C", "C", "C", "C", "C", "C", "C", "Ti", "Ti", "Ti", "Ti", "Ti", "Ti", "Ti", "Ti", "C", "C", "C", "C", "C", "C", "C", "C", "Ti", "Ti", "Ti", "Ti", "Ti", "Ti", "Ti", "Ti", "Al", "Al", "Al", "Al", "Al", "Al", "Al", "Al", "Ti", "Ti", "Ti", "Ti", "Ti", "Ti", "Ti", "Ti", "C", "C", "C", "C", "C", "C", "C", "C", "Ti", "Ti", "Ti", "Ti", "Ti", "Ti", "Ti", "Ti", "C", "C", "C", "C", "C", "C", "C", "C", "Ti", "Ti", "Ti", "Ti", "Ti", "Ti", "Ti", "Ti", "Al", "Al", "Al", "Al", "Al", "Al", "Al", "Al", "Cu", "Cu", "Cu", "Cu", "Cu", "Cu", "Cu", "Cu", "Cu", "Cu", "Cu", "Cu", "Cu", "Cu", "Cu", "Cu", "Cu", "Cu", "Cu", "Cu", "Cu", "Cu", "Cu", "Cu", "Cu", "Cu", "Cu", "Cu", "Cu", "Cu", "Cu", "Cu", "Cu", "Cu", "Cu", "Cu", "Cu", "Cu", "Cu", "Cu", "Cu", "Cu", "Cu", "Cu", "Cu", "Cu", "Cu", "Cu"], "positions_angstrom": [[6.127, 3.528, 21.805], [4.591, 6.197, 21.81], [4.578, 0.875, 21.814], [3.068, 3.557, 21.799], [3.067, -1.738, 21.803], [1.54, 0.88, 21.818], [7.669, 6.194, 21.813], [6.11, 8.834, 21.809], [7.659, 4.423, 20.744], [6.126, 7.069, 20.744], [6.116, 1.763, 20.743], [4.601, 4.43, 20.738], [4.603, -0.884, 20.737], [3.063, 1.774, 20.744], [9.191, 7.089, 20.747], [1.523, -0.886, 20.746], [4.594, 7.963, 19.434], [7.657, 7.961, 19.433], [3.062, 5.309, 19.431], [6.128, 5.308, 19.433], [1.53, 2.654, 19.432], [4.594, 2.655, 19.43], [-0.0, 0.002, 19.434], [3.063, 0.003, 19.435], [6.126, 3.538, 18.135], [4.594, 6.192, 18.139], [4.594, 0.884, 18.138], [3.063, 3.538, 18.135], [3.062, -1.769, 18.138], [1.53, 0.884, 18.136], [7.659, 6.192, 18.137], [6.126, 8.844, 18.138], [7.657, 4.423, 17.059], [6.125, 7.076, 17.06], [6.126, 1.769, 17.058], [4.594, 4.422, 17.059], [4.592, -0.885, 17.059], [3.061, 1.768, 17.059], [9.189, 7.076, 17.06], [1.529, -0.885, 17.06], [4.594, 7.962, 14.768], [7.657, 7.962, 14.768], [3.062, 5.309, 14.768], [6.125, 5.309, 14.768], [1.529, 2.655, 14.768], [4.593, 2.655, 14.768], [-0.003, 0.002, 14.768], [3.061, 0.001, 14.768], [7.66, 4.422, 12.473], [6.128, 7.076, 12.473], [6.128, 1.769, 12.473], [4.596, 4.422, 12.473], [4.596, -0.884, 12.473], [3.064, 1.769, 12.473], [9.192, 7.076, 12.473], [1.532, -0.884, 12.473], [6.128, 3.538, 11.401], [4.596, 6.191, 11.401], [4.596, 0.884, 11.401], [3.064, 3.538, 11.401], [9.192, 8.845, 11.401], [1.532, 0.884, 11.401], [7.66, 6.191, 11.401], [6.128, 8.845, 11.401], [9.192, 5.307, 10.104], [7.66, 7.96, 10.104], [7.66, 2.653, 10.104], [6.128, 5.307, 10.104], [6.128, -0.0, 10.104], [4.596, 2.653, 10.104], [4.596, -2.653, 10.104], [3.064, 0.0, 10.104], [7.66, 4.422, 8.824], [6.128, 7.076, 8.824], [6.128, 1.769, 8.824], [4.596, 4.422, 8.824], [4.596, -0.884, 8.824], [3.064, 1.769, 8.824], [9.192, 7.076, 8.824], [1.532, -0.884, 8.824], [6.128, 3.538, 7.735], [4.596, 6.191, 7.735], [4.596, 0.884, 7.735], [3.064, 3.538, 7.735], [9.192, 8.845, 7.735], [1.532, 0.884, 7.735], [7.66, 6.191, 7.735], [6.128, 8.845, 7.735], [9.192, 5.307, 5.5], [7.66, 7.96, 5.5], [7.66, 2.653, 5.5], [6.128, 5.307, 5.5], [6.128, -0.0, 5.5], [4.596, 2.653, 5.5], [10.723, 7.96, 5.5], [3.064, -0.0, 5.5], [6.916, 4.791, 24.079], [9.285, 3.411, 24.313], [9.144, 5.802, 24.06], [8.968, 8.192, 24.205], [11.377, 4.597, 24.08], [11.338, 7.067, 24.153], [11.067, 9.454, 24.101], [11.113, 11.911, 24.265], [13.544, 8.038, 24.053], [13.263, 10.444, 24.106], [7.139, 2.344, 24.052], [9.302, 1.004, 24.057], [6.154, 3.395, 26.164], [8.477, 2.087, 26.241], [8.316, 4.528, 26.24], [8.217, 6.936, 26.223], [10.676, 3.186, 26.27], [10.508, 5.632, 26.203], [10.382, 8.068, 26.244], [10.264, 10.509, 26.228], [12.699, 6.722, 26.228], [12.546, 9.136, 26.182], [12.467, 11.578, 26.256], [14.691, 10.283, 26.238], [5.4, 2.067, 28.29], [7.698, 0.741, 28.29], [7.571, 3.173, 28.29], [7.443, 5.605, 28.29], [9.869, 1.846, 28.29], [9.741, 4.279, 28.29], [9.613, 6.711, 28.29], [9.486, 9.143, 28.29], [11.911, 5.384, 28.29], [11.784, 7.816, 28.29], [11.656, 10.249, 28.29], [13.954, 8.922, 28.29], [6.762, 4.426, 30.346], [9.06, 3.099, 30.346], [8.933, 5.532, 30.346], [8.805, 7.964, 30.346], [11.23, 4.205, 30.346], [11.103, 6.637, 30.346], [10.975, 9.07, 30.346], [10.848, 11.502, 30.346], [13.273, 7.743, 30.346], [13.146, 10.175, 30.346], [6.89, 1.994, 30.346], [9.188, 0.667, 30.346]]}, "structure_relaxed_by_DFT": {"cell_angstrom": [[4.596, -2.653, 0.0], [6.128, 10.614, 0.0], [0.0, 0.0, 35.846]], "elements": ["Ti", "Ti", "Ti", "Ti", "Ti", "Ti", "Ti", "Ti", "C", "C", "C", "C", "C", "C", "C", "C", "Ti", "Ti", "Ti", "Ti", "Ti", "Ti", "Ti", "Ti", "C", "C", "C", "C", "C", "C", "C", "C", "Ti", "Ti", "Ti", "Ti", "Ti", "Ti", "Ti", "Ti", "Al", "Al", "Al", "Al", "Al", "Al", "Al", "Al", "Ti", "Ti", "Ti", "Ti", "Ti", "Ti", "Ti", "Ti", "C", "C", "C", "C", "C", "C", "C", "C", "Ti", "Ti", "Ti", "Ti", "Ti", "Ti", "Ti", "Ti", "C", "C", "C", "C", "C", "C", "C", "C", "Ti", "Ti", "Ti", "Ti", "Ti", "Ti", "Ti", "Ti", "Al", "Al", "Al", "Al", "Al", "Al", "Al", "Al", "Cu", "Cu", "Cu", "Cu", "Cu", "Cu", "Cu", "Cu", "Cu", "Cu", "Cu", "Cu", "Cu", "Cu", "Cu", "Cu", "Cu", "Cu", "Cu", "Cu", "Cu", "Cu", "Cu", "Cu", "Cu", "Cu", "Cu", "Cu", "Cu", "Cu", "Cu", "Cu", "Cu", "Cu", "Cu", "Cu", "Cu", "Cu", "Cu", "Cu", "Cu", "Cu", "Cu", "Cu", "Cu", "Cu", "Cu", "Cu"], "positions_angstrom": [[6.116, 3.532, 21.789], [4.573, 6.205, 21.789], [4.555, 0.874, 21.785], [3.052, 3.564, 21.786], [3.05, -1.732, 21.784], [1.534, 0.878, 21.785], [7.66, 6.197, 21.786], [6.095, 8.84, 21.785], [7.645, 4.427, 20.722], [6.113, 7.076, 20.724], [6.105, 1.768, 20.725], [4.586, 4.432, 20.725], [4.585, -0.882, 20.717], [3.05, 1.781, 20.72], [9.18, 7.092, 20.721], [1.511, -0.882, 20.718], [4.582, 7.962, 19.42], [7.647, 7.967, 19.426], [3.052, 5.313, 19.423], [6.114, 5.312, 19.428], [1.518, 2.659, 19.427], [4.582, 2.657, 19.426], [-0.015, 0.006, 19.425], [3.05, 0.005, 19.414], [6.116, 3.542, 18.139], [4.584, 6.196, 18.138], [4.583, 0.89, 18.136], [3.052, 3.544, 18.138], [3.051, -1.763, 18.135], [1.52, 0.889, 18.136], [7.648, 6.196, 18.138], [6.115, 8.849, 18.137], [7.649, 4.427, 17.062], [6.118, 7.079, 17.063], [6.117, 1.773, 17.063], [4.587, 4.427, 17.063], [4.587, -0.88, 17.061], [3.053, 1.775, 17.061], [9.181, 7.08, 17.062], [1.52, -0.881, 17.061], [4.592, 7.961, 14.77], [7.656, 7.961, 14.77], [3.06, 5.309, 14.771], [6.124, 5.308, 14.77], [1.528, 2.655, 14.77], [4.592, 2.656, 14.77], [-0.004, 0.002, 14.77], [3.06, 0.002, 14.77], [7.66, 4.422, 12.473], [6.128, 7.076, 12.473], [6.128, 1.769, 12.473], [4.596, 4.422, 12.473], [4.596, -0.884, 12.473], [3.064, 1.769, 12.473], [9.192, 7.076, 12.473], [1.532, -0.884, 12.473], [6.128, 3.538, 11.401], [4.596, 6.191, 11.401], [4.596, 0.884, 11.401], [3.064, 3.538, 11.401], [9.192, 8.845, 11.401], [1.532, 0.884, 11.401], [7.66, 6.191, 11.401], [6.128, 8.845, 11.401], [9.192, 5.307, 10.104], [7.66, 7.96, 10.104], [7.66, 2.653, 10.104], [6.128, 5.307, 10.104], [6.128, 0.0, 10.104], [4.596, 2.653, 10.104], [4.596, -2.653, 10.104], [3.064, 0.0, 10.104], [7.66, 4.422, 8.824], [6.128, 7.076, 8.824], [6.128, 1.769, 8.824], [4.596, 4.422, 8.824], [4.596, -0.884, 8.824], [3.064, 1.769, 8.824], [9.192, 7.076, 8.824], [1.532, -0.884, 8.824], [6.128, 3.538, 7.735], [4.596, 6.191, 7.735], [4.596, 0.884, 7.735], [3.064, 3.538, 7.735], [9.192, 8.845, 7.735], [1.532, 0.884, 7.735], [7.66, 6.191, 7.735], [6.128, 8.845, 7.735], [9.192, 5.307, 5.5], [7.66, 7.96, 5.5], [7.66, 2.653, 5.5], [6.128, 5.307, 5.5], [6.128, -0.0, 5.5], [4.596, 2.653, 5.5], [10.723, 7.96, 5.5], [3.064, -0.0, 5.5], [6.947, 4.798, 24.065], [9.314, 3.424, 24.258], [9.163, 5.818, 24.018], [9.003, 8.21, 24.18], [11.412, 4.607, 24.05], [11.361, 7.073, 24.113], [11.102, 9.465, 24.05], [11.139, 11.919, 24.204], [13.566, 8.046, 23.998], [13.308, 10.45, 24.095], [7.163, 2.359, 24.031], [9.332, 1.017, 24.048], [6.156, 3.365, 26.146], [8.468, 2.055, 26.189], [8.313, 4.495, 26.195], [8.211, 6.904, 26.167], [10.667, 3.152, 26.223], [10.498, 5.595, 26.166], [10.385, 8.032, 26.204], [10.252, 10.469, 26.179], [12.685, 6.693, 26.188], [12.545, 9.106, 26.139], [12.454, 11.548, 26.207], [14.697, 10.247, 26.195], [5.407, 2.069, 28.23], [7.705, 0.742, 28.23], [7.577, 3.174, 28.23], [7.45, 5.607, 28.23], [9.875, 1.848, 28.23], [9.748, 4.28, 28.23], [9.62, 6.712, 28.23], [9.492, 9.145, 28.23], [11.918, 5.386, 28.23], [11.79, 7.818, 28.23], [11.663, 10.25, 28.23], [13.961, 8.924, 28.23], [6.769, 4.428, 30.286], [9.067, 3.101, 30.286], [8.939, 5.533, 30.286], [8.812, 7.965, 30.286], [11.237, 4.206, 30.286], [11.109, 6.639, 30.286], [10.982, 9.071, 30.286], [10.854, 11.503, 30.286], [13.28, 7.744, 30.286], [13.152, 10.177, 30.286], [6.897, 1.995, 30.286], [9.194, 0.668, 30.286]]}, "work_of_adhesion_is_capped": "The calculated work to part is larger than the metal's own work of cohesion, so the work of adhesion is the latter. The work to part is the interface's, and a margin of under about 0.1 J/m² doesn't settle which would break first.", "run_times": ["search of a film's placings with PET-MAD (144 atoms): 52 s on 16 vCPUs (Intel Xeon).", "r²SCAN+rVV10 relaxation of a slab, 5 runs (48 to 144 atoms): 40 to 266 s each on 16 vCPUs (AMD EPYC)."]}